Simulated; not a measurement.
{"formula": "SnGeF6", "space_group": "C2/c", "property": "refractive index and optical absorption", "method": {"name": "r²SCAN by independent particles, moved to HSE06's gap, without excitons, local fields, phonons or spin–orbit coupling", "program": "dft", "known_error": "In our tests on 54 crystals with direct gaps over 1.2 eV, it missed the refractive index measured below the gap by 3% on average, while Abbe numbers were about a quarter too high, and absorption near the edge was often only half the measured."}, "notes": ["The onsets rest on HSE06's gap, which is too narrow in such halides, and leave out excitons, which lower a real edge and so take back part of that error. In our tests on five, that gap lay from 1.5 eV under the measured edge of absorption to 0.3 above it.", "Coordinates of k are in the reciprocal axes of the conventional cell.", "The remaining notes are on the crystal's structure and ground state.", "The gap of a halide in r²SCAN is typically 25 to 35% too narrow, by our tests."], "structure": {"cell": {"a": 9.547, "b": 4.947, "c": 9.565, "beta": 103.26}, "sites": [["Sn", "4e", 0, 0.2384, 0.25], ["Ge", "4c", 0.25, 0.25, 0], ["F", "8f", 0.09, 0.4067, 0.8837], ["F", "8f", 0.1474, 0.0438, 0.5096], ["F", "8f", 0.1977, 0.3847, 0.1568]], "relaxed_in": "r²SCAN", "starting_structure": "a calculated one from the Alexandria database"}, "values": {"refractive_index_at_long_wavelengths": 1.63, "electronic_permittivity": 2.65, "refractive_index_at_589_nm": 1.65, "refractive_index_at_589_nm_by_polarisation": {"along b": 1.64, "at 30° from c": 1.65, "at 17° from a": 1.66}, "birefringence_at_long_wavelengths": 0.019, "birefringence_at_589_nm": 0.022, "abbe_number": 38, "onset_of_direct_absorption_at_1_per_μm_eV": 5.91, "onset_above_band_gap_eV": 0.05, "onset_of_direct_absorption_at_10_per_μm_eV": 6.13, "direct_absorption_at_589_nm_per_μm": 0, "efficiency_of_an_ideal_solar_cell_0.5_μm_thick_by_direct_absorption_percent": 0.0}, "ground_state": {"method": "r²SCAN", "program": "dft", "energy_above_hull_meV_per_atom": 0, "magnetic_order": "none"}, "notes_on_the_results": {"notes": ["Every transition is moved up by 0.84 eV, which makes the least direct gap 5.86 eV, as in HSE06. That is also its band gap.", "The transition across r²SCAN's least direct gap, at the zone-boundary point k = (1, 0, 0), is forbidden or nearly so: its Kane energy 2|p|²/m is under 0.01 eV. The first transition at that point whose mean Kane energy is 1 eV or more lies 0.05 eV higher.", "Some polarisation reaches 1 per μm at 5.89 eV, and at 6.15 eV all of them do, a spread of 0.26 eV. The first polarisation lies nearly perpendicular to the bc plane and the last along b, 90° apart.", "Up to 13 eV, the mean ε₂, smoothed by 0.1 eV, has peaks of 3.6 at 6.5 eV, 3.7 at 7.6 eV, 2.2 at 9.1 eV and 1.5 at 11.6 eV."]}, "run_times": {"this_property": ["HSE06 single point with band energies (16 atoms, 24 k-points, bands at 3 k-points): 17 s on 16 vCPUs (AMD EPYC).", "r²SCAN single point with independent-particle optics (16 atoms, 72 k-points, 36-point k-mesh for the optics, 118 bands, k·p interpolation between the k-points): 43 s on 4 vCPUs (AMD EPYC).", "r²SCAN single point with independent-particle optics (16 atoms, 72 k-points, 1 k-point for the optics, 31 empty bands): 16 s on 4 vCPUs (AMD EPYC).", "Together these used 8.5 vCPU-minutes."]}}